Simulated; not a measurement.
{"formula": "Nd4MgIr", "space_group": "F-43m", "property": "surface energy and work function", "of": {"face": "(1 1 1)", "terminations": ["half a plane of Nd, with 3 Nd at 1.04 Å and Mg3Ir at 2.95 Å beneath it as cut", "half a plane of Nd, with Nd at 0.19 Å beneath it as cut"]}, "method": {"name": "r²SCAN on a slab", "program": "our DFT code", "known_error": "In our r²SCAN tests, work functions were 0.2 eV too low on average and up to 0.7 (37 faces of 16 crystals), and five elements' mean surface energies within 21% of measurement; compounds' are untested."}, "notes": ["The surface stress is rough: in our test on one face of a metal, it went from 0.8 to 1.9 N/m with the mesh and the thickness.", "The cut leaves half of one plane on each side, and a face that ends in a whole plane can have very different values.", "The slab's two sides differ, so its energy and stress are their means, and any pair of numbers is in the order of the terminations.", "The slab is bare and stoichiometric. A learned potential (PET-OMat) chose its cut and starting positions, from which r²SCAN relaxed it, with its middle held. A reconstruction may have been missed, and no other thickness was tried.", "The values leave out spin–orbit coupling.", "The remaining notes are on the crystal's structure and ground state.", "Nd is calculated as trivalent, with its 4f electrons held in the core, so their moment and levels are left out. Its PAW file is pslibrary's, regenerated with an added f projector that was set by agreement with VASP.", "The ground state's values with spin–orbit coupling are our DFT code's without it, plus the changes that VASP finds in r²SCAN, since our DFT code can't add it with our PAW files that hold 4f electrons in the core."], "structure": {"cell": {"a": 14.161}, "sites": [["Nd", "16e", 0.0958, 0.0958, 0.0958], ["Nd", "24f", 0.3113, 0, 0], ["Nd", "24g", 0.5615, 0.25, 0.25], ["Mg", "16e", 0.3284, 0.3284, 0.3284], ["Ir", "16e", 0.8913, 0.8913, 0.8913]], "relaxed_in": "r²SCAN", "starting_structure": "a calculated one from the Materials Project", "slab": {"atoms": 96, "thickness_A": 16.4, "surface_cell": {"a": 10.01, "b": 17.34, "gamma": 90.0}}}, "values": {"mean_surface_energy_J_per_m2": 1.04, "work_function_eV": [2.77, 2.63], "mean_tensile_surface_stress_averaged_over_directions_N_per_m": 0.6, "outer_atoms_move_out_from_slab_middle_A": [{"Nd": -0.2}, {"Nd": {"least": -0.18, "greatest": 0.06}}]}, "ground_state": {"method": "r²SCAN", "program": "our DFT code", "energy_above_hull_meV_per_atom": 0, "magnetic_order_without_4f_moments": "none"}, "notes_on_the_results": {"notes": ["The cut breaks 24.2 Nd–Nd (3.60 to 3.81 Å), 6.9 Nd–Ir (2.91 to 3.60 Å) and 6.9 Nd–Mg (3.44 to 3.63 Å) bonds per nm², for the two new faces together.", "Another cut of this face gives 0.95 J/m², as the mean of its two sides."]}, "run_times": {"this_property": ["The learned potential PET-OMat, first guess at the structure, which DFT may not use (24 atoms): 13 s on 4 vCPUs (Intel Xeon).", "The learned potential PET-OMat, screening and relaxations of candidate slabs, 3 runs (at most 112 atoms): from 55 s (1 face) to 3.4 min (8 faces) on 16 vCPUs (AMD EPYC), summing to 5.9 min.", "Our DFT code, r²SCAN relaxation in a fixed cell, 5 runs (cell with vacuum): from 2.0 min (48 atoms, 16 k-points, 7 steps) to 13 min (96 atoms, 12 k-points, 8 steps) on 16 vCPUs (AMD EPYC), summing to 26 min.", "Our DFT code, r²SCAN single point, 10 runs: from 62 s (48 atoms, 36 k-points, cell with vacuum) to 9.6 min (96 atoms, 24 k-points, cell with vacuum) on 16 vCPUs, summing to 33 min.", "Together these used 17 vCPU-hours.", "These runs were for 5 cuts of its faces together."]}}